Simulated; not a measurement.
{"formula": "FeO", "space_group": "C2/m", "property": "a calculation that gave no result", "of": "the bulk modulus, at the volume where the RPA's energy is least", "method": {"name": "the RPA on the bulk modulus, starting from the crystal as relaxed in r²SCAN+U (U = 2.5 eV on Fe)", "program": "Our DFT code; VASP 6.6.1", "in_general": "Exact exchange plus correlation in the random-phase approximation (RPA), on r²SCAN's orbitals, at five volumes, without vibrations. The ground state's own method gives the curve's shape. Against measurements listed by Goldzak et al. (2022) and Levämäki et al. (2014), it missed on average by 2% for seven simple insulators, 4% for ten nonmagnetic transition metals and 7% for five soft metals. r²SCAN missed by 3, 8 and 6%. VASP gives the exchange and correlation energies, or our DFT code for a soft metal, and in a check the other repeats them. Our own scripts choose the cells, combine and extrapolate the runs, and fit the curve.", "caveats": ["Real wüstite lacks some of its Fe. This is ideal FeO, starting from the slightly rhombohedral cell that was measured at 10 K."]}, "notes": ["Its times may leave out other runs that it had begun."], "structure": {"cell": {"a": 5.113, "b": 3.202, "c": 3.185, "beta": 127.23}, "sites": [["Fe", "2a", 0, 0, 0], ["O", "2d", 0, 0.5, 0.5]], "relaxed_in": "r²SCAN+U (U = 2.5 eV on Fe)", "starting_structure": "a measured one from the Crystallography Open Database"}, "notes_on_the_results": {"notes": ["The calculation failed at 4 of its 5 volumes, as at 10.38 Å³ per atom. r²SCAN's electrons, on which the RPA rests, did not reach self-consistency."]}, "run_times": {"this_calculation": ["Our DFT code, r²SCAN+U relaxation in a fixed cell, 9 runs (4 atoms, 864 k-points, spin-polarised, 1 step): 7 to 37 s each on 16 vCPUs, summing to 2.0 min."]}}